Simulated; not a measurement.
{"formula": "Ag2Au3", "space_group": "I4/mmm", "property": "electron–phonon coupling and superconductivity", "method": {"name": "Harmonic phonons and their coupling to the electrons by linear response in PBEsol, with spin–orbit coupling, and then the isotropic Eliashberg equations, with an assumed μ* of 0.13, the conventional value (arXiv:cond-mat/9604124), which we take at the phonons' root mean square energy", "program": "dft", "known_error": "In our tests on 11 heavy superconductors it gave 0.4 to 3.4 times the measured transition temperatures, and typically 0.8 times."}, "notes": ["The mesh of phonons stands for a supercell 14 Å wide. The electrons' smearing of 0.4 eV, with which the phonons were calculated, can hide a weak charge-density wave. For the sums over the Fermi surface, the phonons and their coupling were interpolated onto a much denser mesh.", "A transition temperature of zero means that none was found down to 0.1 K.", "It's in PBEsol since we don't run r²SCAN's linear response with spin–orbit coupling."], "caution": "Some of these results are doubtful; see the notes after them.", "values": {"electron_phonon_coupling_lambda": 0.16, "lambda_by_the_element_that_moves": {"Ag": 0.05, "Au": 0.11}, "three_lowest_branches_share_of_lambda_percent": 30, "most_strongly_coupled_share_of_the_zone_that_gives_half_of_lambda_percent": 45, "superconducting_temperature_K": 0.0, "superconducting_temperature_at_other_mu_star_K": {"0.10": 0, "0.16": 0}, "superconducting_temperature_anisotropic_K": 0.0, "sommerfeld_coefficient_with_phonon_enhancement_mJ_per_K2_per_mol_of_formula_units": 3.9, "states_of_both_spins_at_fermi_level_per_eV_per_atom": 0.28, "plasma_energy_eV": 7.8, "root_mean_square_fermi_speed_1e6_m_per_s": 1.18, "coupling_weighted_logarithmic_mean_phonon_energy_meV": 9.9, "coupling_weighted_root_mean_square_phonon_energy_meV": 12, "lambda_times_mean_square_phonon_energy_meV2": 22, "phonon_energy_below_which_half_of_lambda_lies_meV": 10, "highest_phonon_energy_meV": 21}, "structure": {"cell": {"a": 2.894, "c": 20.769}, "sites": [["Ag", "4e", 0, 0, 0.4], ["Au", "2a", 0, 0, 0], ["Au", "4e", 0, 0, 0.1991]], "relaxed_in": "r²SCAN", "starting_structure": "a calculated one from the Alexandria database"}, "ground_state": {"method": "r²SCAN", "program": "dft", "energy_above_hull_meV_per_atom": 6, "magnetic_order": "none"}, "notes_on_the_results": {"notes": ["The values aren't for the structure given, but for the one to which it relaxes again in PBEsol without spin–orbit coupling, where its volume is 3.3% smaller.", "With an eighth of the points on the mesh for the Fermi surface, λ comes out 5% higher. That is usually mostly the coarser mesh's own error, and no error bar. The full mesh's density of states is within 3% of the converged one. The phonons' own mesh wasn't refined. The phonons were calculated directly at none of the wavevectors that would double the primitive cell, so an instability there could be missed.", "The remaining notes are on the crystal's structure and ground state.", "Another structure of this formula, one from OQMD in space group P4/m, lies 6 meV per atom below the crystal."]}, "run_times": {"this_property": ["PBEsol single point, 2 runs (5 atoms): 6 s (128 k-points) and 13 s (1,152 k-points) on 4 vCPUs (Intel Xeon).", "PBEsol relaxation (5 atoms, 484 k-points, 6 steps): 14 s on 4 vCPUs (Intel Xeon).", "PBEsol+SOC DFPT electron–phonon coupling with its ground state, Boltzmann resistivity and Eliashberg equations (5 atoms, 200 k-points, 25-point q-mesh, 5,400-point fine k- and q-mesh): 47 min on 60 vCPUs (Intel Xeon).", "Together these used 47 vCPU-hours."]}}